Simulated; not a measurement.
{"formula": "Ag2SnTe2Se", "space_group": "Cmc2_1", "property": "point defect", "of": {"defect": "V on Sn's site"}, "method": {"name": "r²SCAN+rVV10 supercell at one k-point, searched from several starting structures in PBEsol, corrected for its size, and set against HSE06's band edges", "program": "VASP 6.6.1, with our DFT code for the band edges and the permittivity, and pydefect 0.10.1 for the correction", "known_error": "Twenty-nine levels of Ti to Cu, nearly all in tetrahedral semiconductors, were 0.2 eV from measured ones on average, but both in gaps of over 3.5 eV were 0.8 too high; formation energies were 0.5 eV off for Schottky and Frenkel pairs, nearly all in halides, and a like calculation of neutral oxygen vacancies was 0.8 eV off."}, "notes": ["The remaining notes are on the crystal's structure and ground state.", "The ground state's two gaps alone don't show whether spin–orbit coupling has inverted the bands.", "r²SCAN+rVV10 puts Cu's and Ag's filled d levels too high, so such a compound's gap is typically 0.6 to 1.1 eV too narrow, and can close."], "caution": "Some of these results are doubtful; see the notes after them.", "structure": {"cell": {"a": 13.449, "b": 7.629, "c": 7.246}, "sites": [["Ag", "8b", 0.1559, 0.1683, 0], ["Sn", "4a", 0, 0.3402, 0.494], ["Te", "8b", 0.1681, 0.1746, 0.379], ["Se", "4a", 0, 0.3385, 0.8631]], "relaxed_in": "r²SCAN+rVV10", "starting_structure": "a calculated one from the Alexandria database"}, "values": {"host_band_gap_eV": 0.54, "stable_charges": [0, -1], "transition_levels": [{"charges": "0/-1", "above_valence_band_eV": 0.49, "below_conduction_band_eV": 0.04}], "formation_energy_with_fermi_level_at_valence_band_top_eV": {"+1": 1.06, "0": 0.91, "-1": 1.4}, "formation_energy_with_fermi_level_in_mid_gap_eV": 0.91, "growth_for_these_energies": {"favours_the_defect": "most", "chemical_potentials_from_elements_at_0_K_eV": {"V": -2.07, "Sn": -0.71}, "in_equilibrium_with": ["the phases into which the crystal would decompose, in its place", "elemental Te", "solid Ag₂Te from the Materials Project", "solid SnSe₂ from the Materials Project", "solid AgSnTe₂ (structure by analogy)", "solid V₅Se₈ from the Materials Project"]}, "unpaired_electrons": {"0": 1, "-1": 2}}, "ground_state": {"method": "r²SCAN+rVV10", "program": "our DFT code", "energy_above_hull_meV_per_atom": 58, "magnetic_order": "none"}, "notes_on_the_results": {"notes": ["Charges from +1 to −1 were calculated, in a supercell of 48 atoms whose images lie 10.5 Å apart. There, at one mean-value k-point, away from Γ, VASP relaxed 17 defect structures with PBEsol, and then, with r²SCAN+rVV10, the best at each charge that the defect held. A relaxation stops, often at its first step in the second functional, once it is predicted to gain under 4 meV more in the first or 8 meV in the second, and that gain is counted. One that runs out of steps may have up to 50 meV left. The size correction (after Kumagai and Oba) uses a static permittivity of 12.0 to 14.3 by axis, from our DFT code's perturbation theory with r²SCAN. That functional gives this crystal a direct gap of only 0.20 eV, so the permittivity is a rough one, from a coarse k-mesh that avoids the points of high symmetry.", "Aligned by the mean electrostatic potential, HSE06's valence-band top lies 0.27 eV below r²SCAN+rVV10's, and its conduction-band bottom 0.11 eV above r²SCAN+rVV10's, whose gap is 0.15 eV with the supercell's settings. These values leave out spin–orbit coupling, which narrows the ground state's gap by 0.09 eV. Unless it is said below, a deep level stays put while those edges move, so its depth changes by that edge's shift.", "No positive state was found to be stable in the gap (though the crossing (+1/0) lies only 0.15 eV inside the valence band).", "At a charge of 0, with one unpaired electron and 71% of the atoms' spin on one V, it has 2 Se at 2.43 Å and 2 Te at 2.55 Å, where Sn had 2 Se at 2.63 to 2.67 Å and 2 Te at 2.72 Å. At a charge of −1, with two unpaired electrons and 86% of the atoms' spin on one V, it has 2 Se at 2.45 to 2.48 Å and 2 Te at 2.61 Å, where Sn had 2 Se at 2.63 to 2.67 Å and 2 Te at 2.72 Å.", "These energies put the crystal 58 meV per atom above its competing phases of other formulas, so it is taken as level with them, which narrows the chemical potentials' range or fixes them.", "Where V has a partly filled d or f shell, its levels are less sure, since r²SCAN misplaces such a shell. Not every starting structure settled in the search for a distortion that traps an electron at a charge of +1, so a lower state at a charge of 0 may have been missed.", "No growth is in equilibrium with so unstable a crystal. Its own atoms' chemical potentials are on average 0.06 eV higher than those that are used, and one element's may be many times that, which would shift the formation energies, but not the levels.", "The level (0/−1) lies inside r²SCAN's own conduction band, and would leave the gap if it moved with that edge to HSE06's. The level (0/−1) lies so near the conduction-band bottom that the charge −1 may not be stable. Only the nearest neighbours are listed, so longer bonds may be left out."]}, "run_times": {"this_property": ["Our DFT code, r²SCAN single point, 2 runs (12 atoms): 32 s (36 k-points) and 43 s (5×5×5 k-mesh) on 4 vCPUs (Intel Xeon).", "Our DFT code, r²SCAN single point with band energies, 2 runs (12 atoms, 72 k-points): 37 s (bands at 11 k-points) and 3.5 min (bands at 76 k-points) on 4 vCPUs.", "Our DFT code, HSE06 single point with band energies, 2 runs (12 atoms, 48 k-points): 4.6 min (bands at 2 k-points) and 5.1 min (bands at 4 k-points) on 16 vCPUs (AMD EPYC).", "Our DFT code, HSE06 single point (12 atoms, 48 k-points): 3.4 min on 16 vCPUs (AMD EPYC).", "Our DFT code, r²SCAN single point with band energies (12 atoms, 64 k-points, bands at 4 k-points): 21 s on 4 vCPUs (AMD EPYC).", "Our DFT code, r²SCAN DFPT permittivity and Born charges with their ground state (12 atoms, 3×3×3 k-mesh): 3.4 min on 16 vCPUs (AMD EPYC).", "Our DFT code, r²SCAN DFPT Γ-point phonons with their ground state (12 atoms, 3×3×3 k-mesh): 40 min on 16 vCPUs (AMD EPYC).", "pydefect, finite-size charge corrections, 18 runs: 2 to 3 s each on 4 vCPUs (AMD EPYC), summing to 37 s.", "Its runs, timed or not, include those on the perfect crystal, and any on an element, but not those behind its hull of competing phases."]}}